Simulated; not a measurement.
{"material": "ScPt₃ on Si(001)", "family": "metallic compounds on silicon and germanium", "design": {"semiconductor": "Si", "face": "(001)", "contact": "ScPt3"}, "name": "ScPt₃ on Si(001)", "semiconductor": "Si", "semiconductor_face": "(001)", "contact": "ScPt3", "contact_structure": "relaxed from COD 1523300", "contact_space_group": "Pm-3m", "spin": "none, so any magnetic order is left out", "terminating_element": null, "segregated_element": null, "method": "Periodic cells of alternating semiconductor and contact, each with two interfaces and its own orientation of the contact, which takes the strain. The learned potential PET-MAD chose each cell's endings and arrangement. Our DFT code then relaxed all but the semiconductor's middle in r²SCAN (PAW, 480 eV). A barrier joins r²SCAN's Fermi level to the bulk's HSE06 band edges through the electrostatic potential in that middle, with spin–orbit coupling in the valence edge. It and the interface energy are means of the cell's two interfaces. The interface energy is against the bulk semiconductor and the strained contact, whose strain energy is the learned potential's, at the chemical potentials given, which are in the middle of any range that is left free, and against the pure element for any added atoms. That with no reservoir has each cell at the potentials that favour it least, of those that the two crystals allow. A relaxation has settled once its forces are under 0.12 eV/Å and the next step promises under 0.03 eV, or once they are under 0.35 eV/Å and two steps have gained under 0.03 eV.", "check_against_measurements": {"summary": "This method failed its comparison with measurements on such contacts. Against published barriers of 12 compound contacts on Si and Ge, half of them sputtered nitrides and most with one reading, it was 0.30 eV off (root mean square). The difference between two contacts was 0.36 eV off, which is worse than the 0.26 eV of predicting none, and had the right sign in only 7 of 18 pairs that differ by 0.2 eV or more. Three of the nitrides, including the worst miss, had an amorphous layer at the interface, which the calculation lacks, but it fails without them too. SiGe and interface energies are unchecked. So these values are this method's, and aren't known to be a real contact's.", "properties": {}}, "notes": ["every interface is clean and at 0 K; the search lets the outer 3 to 4 Å of each crystal mix, which for a reactive metal can take up most or all of the contact, as that may be only 11 Å thick", "the search is short and can miss the lowest arrangement, and the barriers have no image lowering or band bending", "the k-mesh is shifted to leave out the zone's centre, so states at a band's very edge aren't sampled; a negative barrier means that the Fermi level lies in the band, and its size is rough", "VASP supplied the band edges' small steps from the k-mesh to the true extrema, and the spin–orbit shift"], "caution": "Some of these results are doubtful; see the notes after them.", "electron_barrier_eV": 0.58, "hole_barrier_eV": 0.54, "hse06_band_gap_eV": 1.12, "interface_energy_J_per_m2": -0.03, "interface_energy_with_no_reservoir_J_per_m2": 0.32, "values_are": "means over the cells", "cells_without_a_result": 0, "barrier_standard_error_eV": 0.07, "barrier_standard_error_is": "from the 0.14 eV by which such a contact's cells usually scatter", "chemical_potentials_against_the_elements_eV": {"Si": 0.0, "Sc": -2.26, "Pt": -0.75}, "cells": [{"contact_face": "(100)", "contact_strains_percent": [-3.3, -3.3], "area_angstrom2": 74.0, "formula": "Pt54Sc17Si89", "electron_barrier_eV": 0.68, "hole_barrier_eV": 0.44, "interface_energy_J_per_m2": -0.31, "k_mesh": [4, 4, 1], "largest_force_eV_per_angstrom": 0.094, "relaxation_settled": true, "thickest_mixed_layer_angstrom": 3.3, "contact_atoms": 71, "contact_atoms_over_3.6_angstrom_from_the_semiconductors": 30, "structure_from_the_learned_potential": {"lattice_angstrom": [[3.846, 7.693, 0.0], [-7.693, 3.846, 0.0], [2.375, 3.367, 38.415]], "species": ["Sc", "Sc", "Sc", "Pt", "Sc", "Sc", "Pt", "Pt", "Pt", "Pt", "Si", "Si", "Pt", "Si", "Si", "Pt", "Pt", "Pt", "Si", "Pt", "Pt", "Pt", "Si", "Si", "Si", "Pt", "Sc", "Pt", "Pt", "Pt", "Si", "Si", "Si", "Si", "Si", "Si", "Si", "Si", "Si", "Si", "Si", "Si", "Si", "Si", "Si", "Si", "Si", "Si", "Si", "Si", "Si", "Si", "Si", "Si", "Si", "Si", "Si", "Si", "Si", "Si", "Si", "Si", "Si", "Si", "Si", "Si", "Si", "Si", "Si", "Si", "Si", "Si", "Si", "Si", "Si", "Si", "Si", "Si", "Si", "Si", "Si", "Si", "Si", "Si", "Si", "Si", "Si", "Si", "Si", "Si", "Si", "Si", "Si", "Si", "Si", "Si", "Si", "Si", "Si", "Si", "Si", "Si", "Si", "Pt", "Pt", "Si", "Sc", "Pt", "Si", "Si", "Si", "Pt", "Si", "Pt", "Pt", "Si", "Si", "Si", "Pt", "Pt", "Pt", "Pt", "Pt", "Pt", "Sc", "Pt", "Sc", "Sc", "Sc", "Sc", "Pt", "Pt", "Pt", "Pt", "Pt", "Pt", "Pt", "Pt", "Pt", "Pt", "Sc", "Sc", "Sc", "Sc", "Sc", "Pt", "Pt", "Pt", "Pt", "Pt", "Pt", "Pt", "Pt", "Pt", "Pt", "Pt", "Pt", "Pt", "Pt", "Pt"], "cartesian_positions_angstrom": [[-0.544, 8.598, -15.654], [-3.626, 6.447, -15.641], [-1.244, 3.208, -15.622], [2.081, 8.268, -15.674], [-6.795, 4.009, -15.505], [1.796, 5.586, -15.419], [-3.232, 9.027, -15.584], [1.398, 2.852, -15.518], [-4.147, 3.701, -15.414], [-0.931, 5.872, -15.35], [-2.499, 4.877, -13.612], [-5.025, 5.398, -13.481], [-2.614, 2.31, -13.455], [-1.22, 10.098, -13.398], [2.607, 8.022, -13.463], [-2.113, 7.684, -13.304], [-5.134, 7.759, -13.186], [-3.572, 10.075, -13.113], [-0.199, 6.317, -13.109], [0.351, 2.067, -13.035], [-4.089, 3.96, -11.683], [1.67, 6.649, -11.792], [-6.458, 3.963, -11.546], [-3.58, 7.857, -11.379], [-1.691, 3.039, -11.366], [-1.652, 5.46, -11.357], [1.131, 3.975, -10.878], [0.284, 9.153, -10.347], [-0.163, 1.592, -10.28], [-3.764, 9.924, -10.274], [-4.01, 5.821, -10.133], [0.018, 6.782, -10.031], [-1.719, 9.582, -9.061], [2.013, 5.881, -8.86], [-2.005, 5.804, -8.845], [-5.992, 5.724, -8.819], [-1.924, 1.852, -8.719], [1.864, 3.872, -7.54], [-5.7, 3.769, -7.54], [-1.921, 7.762, -7.53], [-1.923, 3.864, -7.492], [1.945, 7.669, -7.348], [-0.033, 7.684, -6.1], [-3.832, 3.859, -6.118], [-3.863, 7.705, -6.173], [-7.613, 3.825, -6.117], [-0.011, 3.857, -6.124], [0.0, 9.616, -4.76], [-3.846, 5.77, -4.76], [-3.846, 9.616, -4.76], [0.0, 1.923, -4.76], [0.0, 5.77, -4.76], [1.923, 5.77, -3.4], [-1.923, 1.923, -3.4], [-1.923, 5.77, -3.4], [-1.923, 9.616, -3.4], [-5.77, 5.77, -3.4], [1.923, 7.693, -2.04], [-1.923, 3.846, -2.04], [-1.923, 7.693, -2.04], [-5.77, 3.846, -2.04], [-5.77, 7.693, -2.04], [-3.846, 7.693, -0.68], [-7.693, 3.846, -0.68], [0.0, 3.846, -0.68], [0.0, 7.693, -0.68], [-3.846, 3.846, -0.68], [-3.846, 9.616, 0.68], [0.0, 1.923, 0.68], [0.0, 5.77, 0.68], [0.0, 9.616, 0.68], [-3.846, 5.77, 0.68], [-1.923, 5.77, 2.04], [-1.923, 9.616, 2.04], [-5.77, 5.77, 2.04], [1.923, 5.77, 2.04], [-1.923, 1.923, 2.04], [-1.923, 7.693, 3.4], [-5.77, 3.846, 3.4], [-5.77, 7.693, 3.4], [1.923, 7.693, 3.4], [-1.923, 3.846, 3.4], [0.0, 3.846, 4.76], [0.0, 7.693, 4.76], [-3.846, 3.846, 4.76], [-3.846, 7.693, 4.76], [-3.846, 11.539, 4.76], [0.002, 5.768, 6.084], [-0.005, 9.625, 6.183], [-3.892, 5.763, 6.086], [-3.78, 9.619, 6.138], [-0.025, 1.92, 6.143], [-1.954, 5.823, 7.372], [1.944, 5.688, 7.404], [-5.788, 5.682, 7.47], [-1.92, 1.989, 7.566], [-1.902, 9.625, 7.621], [1.957, 7.563, 8.806], [-5.756, 7.604, 8.821], [-2.06, 7.605, 8.882], [-1.739, 4.125, 8.937], [-5.705, 3.891, 9.007], [-0.1, 7.131, 10.106], [-3.894, 7.082, 10.294], [3.818, 7.711, 10.342], [-3.728, 4.555, 10.338], [-2.531, 1.939, 10.398], [0.171, 4.7, 10.354], [-4.677, 9.296, 10.566], [0.645, 2.304, 10.685], [-2.543, 8.083, 12.307], [-0.119, 8.092, 12.326], [-5.94, 3.808, 12.336], [-3.7, 3.154, 12.414], [-0.885, 2.783, 12.52], [-0.689, 5.714, 12.463], [1.631, 4.748, 12.516], [2.294, 8.176, 12.522], [-3.085, 5.787, 12.601], [-5.79, 6.215, 12.646], [-3.994, 10.046, 12.836], [-2.493, 1.618, 14.583], [0.662, 3.994, 14.64], [-1.584, 7.035, 14.616], [-1.504, 9.747, 14.585], [-4.767, 4.696, 14.676], [1.234, 6.618, 14.668], [-4.269, 7.604, 14.665], [0.245, 1.121, 14.677], [-2.076, 4.298, 14.694], [-0.894, 2.771, 16.651], [-3.188, 5.895, 16.66], [2.216, 5.115, 16.707], [-0.117, 8.18, 16.642], [-6.289, 3.553, 16.696], [-3.606, 3.167, 16.665], [-5.889, 6.267, 16.67], [-0.477, 5.485, 16.671], [-2.807, 8.584, 16.689], [2.578, 7.785, 16.701], [-2.042, 4.332, 18.715], [-4.341, 7.396, 18.752], [1.033, 6.653, 18.765], [-1.264, 9.706, 18.77], [0.269, 1.262, 18.739], [-2.443, 1.643, 18.753], [-4.726, 4.732, 18.748], [0.64, 3.934, 18.747], [-1.636, 7.022, 18.744], [-3.957, 10.11, 18.74], [-0.907, 2.758, 20.819], [-3.187, 5.879, 20.826], [2.214, 5.1, 20.78], [-0.109, 8.172, 20.898], [-6.28, 3.569, 20.811], [-3.572, 3.171, 20.804], [-5.894, 6.243, 20.832], [-0.516, 5.503, 20.797], [-2.8, 8.553, 20.821], [2.59, 7.798, 20.87]]}, "structure_relaxed_in_r2scan": {"lattice_angstrom": [[3.846, 7.693, 0.0], [-7.693, 3.846, 0.0], [2.358, 3.371, 38.396]], "species": ["Sc", "Sc", "Sc", "Pt", "Sc", "Sc", "Pt", "Pt", "Pt", "Pt", "Si", "Si", "Pt", "Si", "Si", "Pt", "Pt", "Pt", "Si", "Pt", "Pt", "Pt", "Si", "Si", "Si", "Pt", "Sc", "Pt", "Pt", "Pt", "Si", "Si", "Si", "Si", "Si", "Si", "Si", "Si", "Si", "Si", "Si", "Si", "Si", "Si", "Si", "Si", "Si", "Si", "Si", "Si", "Si", "Si", "Si", "Si", "Si", "Si", "Si", "Si", "Si", "Si", "Si", "Si", "Si", "Si", "Si", "Si", "Si", "Si", "Si", "Si", "Si", "Si", "Si", "Si", "Si", "Si", "Si", "Si", "Si", "Si", "Si", "Si", "Si", "Si", "Si", "Si", "Si", "Si", "Si", "Si", "Si", "Si", "Si", "Si", "Si", "Si", "Si", "Si", "Si", "Si", "Si", "Si", "Si", "Pt", "Pt", "Si", "Sc", "Pt", "Si", "Si", "Si", "Pt", "Si", "Pt", "Pt", "Si", "Si", "Si", "Pt", "Pt", "Pt", "Pt", "Pt", "Pt", "Sc", "Pt", "Sc", "Sc", "Sc", "Sc", "Pt", "Pt", "Pt", "Pt", "Pt", "Pt", "Pt", "Pt", "Pt", "Pt", "Sc", "Sc", "Sc", "Sc", "Sc", "Pt", "Pt", "Pt", "Pt", "Pt", "Pt", "Pt", "Pt", "Pt", "Pt", "Pt", "Pt", "Pt", "Pt", "Pt"], "cartesian_positions_angstrom": [[-0.522, 8.61, -15.663], [-3.619, 6.449, -15.65], [-1.225, 3.224, -15.584], [2.093, 8.27, -15.62], [-6.792, 4.017, -15.494], [1.818, 5.563, -15.434], [-3.167, 9.035, -15.532], [1.411, 2.843, -15.469], [-4.125, 3.725, -15.369], [-0.929, 5.89, -15.39], [-2.502, 4.916, -13.598], [-5.053, 5.428, -13.476], [-2.668, 2.272, -13.47], [-1.268, 10.015, -13.385], [2.565, 8.009, -13.4], [-2.14, 7.611, -13.311], [-5.216, 7.774, -13.132], [-3.618, 10.059, -13.077], [-0.193, 6.273, -13.162], [0.32, 2.046, -13.017], [-4.099, 3.949, -11.727], [1.61, 6.611, -11.771], [-6.491, 3.975, -11.538], [-3.596, 7.846, -11.378], [-1.702, 3.016, -11.375], [-1.608, 5.446, -11.363], [1.098, 3.983, -10.842], [0.263, 9.189, -10.324], [-0.127, 1.633, -10.25], [-3.745, 9.895, -10.259], [-3.983, 5.804, -10.164], [0.023, 6.812, -9.975], [-1.732, 9.58, -9.038], [2.017, 5.894, -8.87], [-1.979, 5.801, -8.841], [-5.943, 5.724, -8.803], [-1.916, 1.879, -8.725], [1.882, 3.88, -7.539], [-5.71, 3.765, -7.53], [-1.928, 7.769, -7.521], [-1.92, 3.863, -7.488], [1.935, 7.688, -7.363], [-0.037, 7.682, -6.1], [-3.836, 3.859, -6.118], [-3.858, 7.705, -6.16], [-7.623, 3.828, -6.116], [-0.002, 3.856, -6.128], [0.0, 9.616, -4.76], [-3.846, 5.77, -4.76], [-3.846, 9.616, -4.76], [0.0, 1.923, -4.76], [0.0, 5.77, -4.76], [1.923, 5.77, -3.4], [-1.923, 1.923, -3.4], [-1.923, 5.77, -3.4], [-1.923, 9.616, -3.4], [-5.77, 5.77, -3.4], [1.923, 7.693, -2.04], [-1.923, 3.846, -2.04], [-1.923, 7.693, -2.04], [-5.77, 3.846, -2.04], [-5.77, 7.693, -2.04], [-3.846, 7.693, -0.68], [-7.693, 3.846, -0.68], [0.0, 3.846, -0.68], [0.0, 7.693, -0.68], [-3.846, 3.846, -0.68], [-3.846, 9.616, 0.68], [0.0, 1.923, 0.68], [0.0, 5.77, 0.68], [0.0, 9.616, 0.68], [-3.846, 5.77, 0.68], [-1.923, 5.77, 2.04], [-1.923, 9.616, 2.04], [-5.77, 5.77, 2.04], [1.923, 5.77, 2.04], [-1.923, 1.923, 2.04], [-1.923, 7.693, 3.4], [-5.77, 3.846, 3.4], [-5.77, 7.693, 3.4], [1.923, 7.693, 3.4], [-1.923, 3.846, 3.4], [0.0, 3.846, 4.76], [0.0, 7.693, 4.76], [-3.846, 3.846, 4.76], [-3.846, 7.693, 4.76], [-3.846, 11.539, 4.76], [-0.001, 5.768, 6.079], [-0.01, 9.626, 6.18], [-3.9, 5.765, 6.082], [-3.778, 9.625, 6.127], [-0.015, 1.924, 6.137], [-1.964, 5.812, 7.361], [1.945, 5.72, 7.385], [-5.79, 5.717, 7.479], [-1.915, 2.001, 7.551], [-1.906, 9.619, 7.62], [1.952, 7.588, 8.786], [-5.758, 7.673, 8.803], [-2.053, 7.595, 8.869], [-1.749, 4.11, 8.918], [-5.726, 3.891, 8.991], [-0.092, 7.113, 10.117], [-3.911, 7.084, 10.275], [3.786, 7.748, 10.322], [-3.747, 4.525, 10.338], [-2.549, 1.928, 10.394], [0.156, 4.635, 10.342], [-4.567, 9.308, 10.585], [0.584, 2.3, 10.724], [-2.512, 8.081, 12.393], [-0.1, 8.054, 12.368], [-5.917, 3.793, 12.433], [-3.695, 3.139, 12.422], [-0.932, 2.803, 12.548], [-0.666, 5.683, 12.465], [1.645, 4.725, 12.493], [2.313, 8.169, 12.517], [-3.07, 5.79, 12.557], [-5.822, 6.204, 12.673], [-3.975, 10.033, 12.848], [-2.497, 1.622, 14.564], [0.663, 3.986, 14.626], [-1.569, 6.989, 14.602], [-1.463, 9.713, 14.633], [-4.767, 4.689, 14.645], [1.26, 6.609, 14.671], [-4.27, 7.597, 14.659], [0.231, 1.122, 14.7], [-2.078, 4.291, 14.695], [-0.895, 2.763, 16.658], [-3.187, 5.882, 16.65], [2.225, 5.107, 16.713], [-0.112, 8.164, 16.618], [-6.286, 3.546, 16.705], [-3.601, 3.158, 16.67], [-5.885, 6.264, 16.673], [-0.469, 5.468, 16.673], [-2.804, 8.569, 16.7], [2.573, 7.772, 16.704], [-2.04, 4.331, 18.719], [-4.334, 7.398, 18.748], [1.034, 6.635, 18.753], [-1.258, 9.707, 18.755], [0.27, 1.253, 18.744], [-2.436, 1.625, 18.759], [-4.725, 4.739, 18.753], [0.641, 3.914, 18.767], [-1.626, 7.02, 18.74], [-3.951, 10.108, 18.751], [-0.904, 2.753, 20.824], [-3.174, 5.896, 20.826], [2.207, 5.099, 20.799], [-0.115, 8.168, 20.882], [-6.273, 3.573, 20.826], [-3.571, 3.174, 20.79], [-5.877, 6.248, 20.855], [-0.505, 5.504, 20.799], [-2.805, 8.557, 20.819], [2.594, 7.784, 20.868]]}}, {"contact_face": "(110)", "contact_strains_percent": [2.6, -3.3], "area_angstrom2": 88.8, "formula": "Pt61Sc21Si102", "electron_barrier_eV": 0.5, "hole_barrier_eV": 0.62, "interface_energy_J_per_m2": -0.01, "rough_electron_barriers_at_the_semiconductors_upper_and_lower_faces_from_the_field_in_its_middle_eV": [0.59, 0.41], "k_mesh": [4, 2, 1], "largest_force_eV_per_angstrom": 0.111, "relaxation_settled": true, "thickest_mixed_layer_angstrom": 2.1, "contact_atoms": 82, "contact_atoms_over_3.6_angstrom_from_the_semiconductors": 46, "structure_from_the_learned_potential": {"lattice_angstrom": [[7.693, 0.0, 0.0], [0.0, 11.539, 0.0], [1.829, -1.737, 37.45]], "species": ["Pt", "Pt", "Pt", "Pt", "Pt", "Pt", "Pt", "Pt", "Sc", "Sc", "Sc", "Sc", "Pt", "Pt", "Pt", "Pt", "Si", "Si", "Si", "Pt", "Pt", "Pt", "Pt", "Sc", "Pt", "Pt", "Si", "Si", "Si", "Si", "Pt", "Pt", "Si", "Si", "Si", "Si", "Si", "Si", "Si", "Si", "Si", "Si", "Si", "Si", "Si", "Si", "Si", "Si", "Si", "Si", "Si", "Si", "Si", "Si", "Si", "Si", "Si", "Si", "Si", "Si", "Si", "Si", "Si", "Si", "Si", "Si", "Si", "Si", "Si", "Si", "Si", "Si", "Si", "Si", "Si", "Si", "Si", "Si", "Si", "Si", "Si", "Si", "Si", "Si", "Si", "Si", "Si", "Si", "Si", "Si", "Si", "Si", "Si", "Si", "Si", "Si", "Si", "Si", "Si", "Si", "Si", "Si", "Si", "Si", "Si", "Si", "Si", "Si", "Si", "Si", "Si", "Si", "Si", "Si", "Si", "Si", "Si", "Si", "Si", "Si", "Si", "Si", "Pt", "Si", "Si", "Si", "Si", "Pt", "Si", "Pt", "Sc", "Sc", "Sc", "Sc", "Pt", "Pt", "Pt", "Pt", "Pt", "Pt", "Pt", "Pt", "Pt", "Pt", "Pt", "Pt", "Pt", "Pt", "Sc", "Sc", "Sc", "Sc", "Pt", "Pt", "Pt", "Pt", "Pt", "Pt", "Pt", "Pt", "Sc", "Pt", "Sc", "Pt", "Sc", "Pt", "Sc", "Pt", "Pt", "Pt", "Pt", "Pt", "Pt", "Pt", "Pt", "Pt", "Sc", "Pt", "Sc", "Pt", "Sc", "Pt", "Sc", "Pt"], "cartesian_positions_angstrom": [[1.938, 7.208, -16.05], [1.94, 10.098, -16.036], [5.785, 7.232, -16.01], [5.788, 4.383, -15.945], [1.94, 4.367, -15.944], [5.791, 10.05, -15.982], [1.943, 1.527, -15.914], [5.789, 1.528, -15.887], [0.089, 8.584, -14.707], [3.785, 8.584, -14.709], [3.88, 3.058, -14.5], [7.702, 3.054, -14.502], [3.851, 5.873, -14.504], [0.029, 5.873, -14.508], [7.721, 11.33, -14.433], [3.87, 11.332, -14.443], [1.951, 0.907, -13.636], [5.79, 1.001, -13.567], [5.773, 10.009, -13.167], [5.778, 7.467, -13.109], [5.792, 4.648, -13.051], [1.939, 4.484, -13.052], [1.934, 7.32, -13.065], [1.915, 9.991, -12.228], [7.332, 11.432, -11.707], [4.182, 11.435, -11.711], [7.707, 4.005, -11.692], [3.865, 4.026, -11.698], [3.86, 7.658, -11.649], [7.695, 7.651, -11.651], [1.92, 2.104, -11.577], [5.764, 2.362, -11.587], [7.628, 9.625, -10.239], [3.913, 9.631, -10.238], [3.846, 5.804, -10.177], [0.014, 5.796, -10.182], [3.884, 1.616, -10.166], [7.657, 1.613, -10.164], [1.925, 9.61, -8.919], [5.777, 5.787, -8.84], [1.926, 1.962, -8.868], [1.928, 5.805, -8.832], [5.772, 9.554, -8.815], [5.772, 1.974, -8.803], [1.927, 11.525, -7.537], [1.924, 7.724, -7.49], [5.773, 11.517, -7.504], [1.925, 3.877, -7.497], [5.771, 3.888, -7.467], [5.771, 7.669, -7.44], [3.843, 0.002, -6.142], [3.842, 3.843, -6.12], [3.838, 7.697, -6.113], [0.009, 0.002, -6.142], [0.008, 3.843, -6.12], [0.011, 7.697, -6.113], [3.846, 1.923, -4.76], [3.846, 5.77, -4.76], [3.846, 9.616, -4.76], [0.0, 1.923, -4.76], [0.0, 5.77, -4.76], [0.0, 9.616, -4.76], [5.77, 9.616, -3.4], [5.77, 1.923, -3.4], [5.77, 5.77, -3.4], [1.923, 9.616, -3.4], [1.923, 1.923, -3.4], [1.923, 5.77, -3.4], [5.77, 11.539, -2.04], [5.77, 3.846, -2.04], [5.77, 7.693, -2.04], [1.923, 11.539, -2.04], [1.923, 3.846, -2.04], [1.923, 7.693, -2.04], [0.0, 7.693, -0.68], [0.0, 0.0, -0.68], [0.0, 3.846, -0.68], [3.846, 7.693, -0.68], [3.846, 0.0, -0.68], [3.846, 3.846, -0.68], [0.0, 9.616, 0.68], [0.0, 1.923, 0.68], [0.0, 5.77, 0.68], [3.846, 9.616, 0.68], [3.846, 1.923, 0.68], [3.846, 5.77, 0.68], [1.923, 5.77, 2.04], [1.923, 9.616, 2.04], [1.923, 1.923, 2.04], [5.77, 5.77, 2.04], [5.77, 9.616, 2.04], [5.77, 1.923, 2.04], [1.923, 7.693, 3.4], [1.923, 11.539, 3.4], [1.923, 3.846, 3.4], [5.77, 7.693, 3.4], [5.77, 11.539, 3.4], [5.77, 3.846, 3.4], [3.846, 3.846, 4.76], [3.846, 7.693, 4.76], [3.846, 0.0, 4.76], [0.0, 3.846, 4.76], [0.0, 7.693, 4.76], [0.0, 0.0, 4.76], [3.866, 5.748, 6.164], [3.832, 9.619, 6.114], [3.867, 1.949, 6.2], [7.684, 5.784, 6.037], [7.682, 9.616, 6.134], [7.687, 1.9, 6.111], [5.742, 9.607, 7.482], [1.922, 9.606, 7.492], [1.877, 1.935, 7.516], [1.852, 5.748, 7.44], [5.838, 1.964, 7.573], [5.862, 5.716, 7.5], [5.85, 7.667, 8.819], [1.33, 3.87, 8.765], [1.822, 7.659, 8.829], [5.769, 11.513, 8.876], [1.867, 11.525, 8.873], [6.433, 3.877, 8.901], [3.841, 6.537, 9.645], [3.796, 11.061, 10.271], [7.662, 10.942, 10.325], [7.67, 8.46, 10.329], [3.789, 8.674, 10.6], [2.584, 4.15, 10.748], [0.283, 4.092, 11.25], [5.531, 4.127, 11.064], [5.726, 1.361, 11.403], [1.861, 1.445, 11.434], [5.742, 6.835, 11.626], [1.856, 6.707, 11.625], [1.846, 9.728, 11.531], [5.734, 9.744, 11.534], [3.777, 11.462, 12.686], [7.634, 11.406, 12.74], [7.643, 8.247, 12.893], [3.814, 2.682, 12.83], [3.775, 8.255, 12.977], [3.833, 5.42, 12.942], [7.59, 2.594, 12.978], [7.591, 5.488, 13.066], [1.877, 1.175, 14.266], [5.665, 1.144, 14.298], [1.867, 6.9, 14.388], [5.683, 6.941, 14.422], [5.695, 9.836, 14.349], [1.883, 4.029, 14.374], [1.856, 9.842, 14.356], [5.667, 4.023, 14.439], [3.758, 8.413, 15.776], [3.759, 11.257, 15.704], [3.766, 2.57, 15.773], [3.769, 5.476, 15.8], [7.625, 8.418, 15.733], [7.621, 11.264, 15.691], [7.62, 2.575, 15.778], [7.619, 5.474, 15.82], [1.846, 6.94, 17.205], [1.837, 9.852, 17.184], [1.846, 1.147, 17.204], [1.848, 4.018, 17.196], [5.695, 6.941, 17.206], [5.697, 9.852, 17.177], [5.695, 1.15, 17.199], [5.692, 4.019, 17.211], [3.768, 5.474, 18.6], [3.769, 8.404, 18.601], [3.77, 11.257, 18.645], [3.768, 2.58, 18.637], [7.617, 5.474, 18.612], [7.615, 8.4, 18.605], [7.615, 11.26, 18.652], [7.617, 2.578, 18.634], [1.839, 4.038, 20.043], [1.845, 6.938, 19.995], [1.837, 9.818, 20.041], [1.844, 1.162, 20.095], [5.701, 4.038, 20.048], [5.695, 6.939, 19.995], [5.706, 9.816, 20.038], [5.697, 1.164, 20.095]]}, "structure_relaxed_in_r2scan": {"lattice_angstrom": [[7.693, 0.0, 0.0], [0.0, 11.539, 0.0], [1.856, -1.73, 37.418]], "species": ["Pt", "Pt", "Pt", "Pt", "Pt", "Pt", "Pt", "Pt", "Sc", "Sc", "Sc", "Sc", "Pt", "Pt", "Pt", "Pt", "Si", "Si", "Si", "Pt", "Pt", "Pt", "Pt", "Sc", "Pt", "Pt", "Si", "Si", "Si", "Si", "Pt", "Pt", "Si", "Si", "Si", "Si", "Si", "Si", "Si", "Si", "Si", "Si", "Si", "Si", "Si", "Si", "Si", "Si", "Si", "Si", "Si", "Si", "Si", "Si", "Si", "Si", "Si", "Si", "Si", "Si", "Si", "Si", "Si", "Si", "Si", "Si", "Si", "Si", "Si", "Si", "Si", "Si", "Si", "Si", "Si", "Si", "Si", "Si", "Si", "Si", "Si", "Si", "Si", "Si", "Si", "Si", "Si", "Si", "Si", "Si", "Si", "Si", "Si", "Si", "Si", "Si", "Si", "Si", "Si", "Si", "Si", "Si", "Si", "Si", "Si", "Si", "Si", "Si", "Si", "Si", "Si", "Si", "Si", "Si", "Si", "Si", "Si", "Si", "Si", "Si", "Si", "Si", "Pt", "Si", "Si", "Si", "Si", "Pt", "Si", "Pt", "Sc", "Sc", "Sc", "Sc", "Pt", "Pt", "Pt", "Pt", "Pt", "Pt", "Pt", "Pt", "Pt", "Pt", "Pt", "Pt", "Pt", "Pt", "Sc", "Sc", "Sc", "Sc", "Pt", "Pt", "Pt", "Pt", "Pt", "Pt", "Pt", "Pt", "Sc", "Pt", "Sc", "Pt", "Sc", "Pt", "Sc", "Pt", "Pt", "Pt", "Pt", "Pt", "Pt", "Pt", "Pt", "Pt", "Sc", "Pt", "Sc", "Pt", "Sc", "Pt", "Sc", "Pt"], "cartesian_positions_angstrom": [[1.931, 7.192, -16.002], [1.932, 10.09, -15.979], [5.778, 7.216, -15.965], [5.778, 4.37, -15.92], [1.932, 4.351, -15.923], [5.779, 10.03, -15.934], [1.932, 1.495, -15.877], [5.779, 1.527, -15.855], [0.098, 8.603, -14.7], [3.764, 8.603, -14.7], [3.858, 3.041, -14.543], [7.699, 3.041, -14.544], [3.844, 5.856, -14.493], [0.019, 5.856, -14.493], [7.706, 11.42, -14.446], [3.851, 11.419, -14.448], [1.932, 0.928, -13.552], [5.778, 1.009, -13.514], [5.776, 9.993, -13.278], [5.777, 7.441, -13.103], [5.779, 4.604, -13.037], [1.932, 4.479, -13.063], [1.93, 7.295, -13.042], [1.927, 9.973, -12.212], [7.311, 11.369, -11.706], [4.232, 11.371, -11.707], [7.698, 4.009, -11.726], [3.859, 4.012, -11.726], [3.861, 7.636, -11.654], [7.692, 7.635, -11.654], [1.928, 2.184, -11.486], [5.774, 2.314, -11.501], [7.622, 9.578, -10.238], [3.926, 9.58, -10.239], [3.845, 5.778, -10.184], [0.012, 5.776, -10.184], [3.862, 1.521, -10.18], [7.688, 1.519, -10.18], [1.928, 9.591, -8.929], [5.775, 5.776, -8.84], [1.928, 1.962, -8.846], [1.928, 5.781, -8.836], [5.774, 9.541, -8.806], [5.775, 1.995, -8.838], [1.926, 11.502, -7.539], [1.926, 7.706, -7.5], [5.773, 11.519, -7.523], [1.926, 3.872, -7.474], [5.772, 3.882, -7.459], [5.772, 7.658, -7.438], [3.846, 0.007, -6.148], [3.846, 3.846, -6.113], [3.835, 7.692, -6.115], [0.006, 0.007, -6.148], [0.005, 3.846, -6.113], [0.016, 7.693, -6.115], [3.846, 1.923, -4.76], [3.846, 5.77, -4.76], [3.846, 9.616, -4.76], [0.0, 1.923, -4.76], [0.0, 5.77, -4.76], [0.0, 9.616, -4.76], [5.77, 9.616, -3.4], [5.77, 1.923, -3.4], [5.77, 5.77, -3.4], [1.923, 9.616, -3.4], [1.923, 1.923, -3.4], [1.923, 5.77, -3.4], [5.77, 11.539, -2.04], [5.77, 3.846, -2.04], [5.77, 7.693, -2.04], [1.923, 11.539, -2.04], [1.923, 3.846, -2.04], [1.923, 7.693, -2.04], [0.0, 7.693, -0.68], [0.0, 0.0, -0.68], [0.0, 3.846, -0.68], [3.846, 7.693, -0.68], [3.846, 0.0, -0.68], [3.846, 3.846, -0.68], [0.0, 9.616, 0.68], [0.0, 1.923, 0.68], [0.0, 5.77, 0.68], [3.846, 9.616, 0.68], [3.846, 1.923, 0.68], [3.846, 5.77, 0.68], [1.923, 5.77, 2.04], [1.923, 9.616, 2.04], [1.923, 1.923, 2.04], [5.77, 5.77, 2.04], [5.77, 9.616, 2.04], [5.77, 1.923, 2.04], [1.923, 7.693, 3.4], [1.923, 11.539, 3.4], [1.923, 3.846, 3.4], [5.77, 7.693, 3.4], [5.77, 11.539, 3.4], [5.77, 3.846, 3.4], [3.846, 3.846, 4.76], [3.846, 7.693, 4.76], [3.846, 0.0, 4.76], [0.0, 3.846, 4.76], [0.0, 7.693, 4.76], [0.0, 0.0, 4.76], [3.854, 5.75, 6.166], [3.834, 9.617, 6.127], [3.848, 1.95, 6.186], [7.693, 5.792, 6.031], [7.683, 9.614, 6.142], [7.687, 1.898, 6.099], [5.746, 9.607, 7.508], [1.919, 9.607, 7.515], [1.863, 1.936, 7.514], [1.842, 5.773, 7.455], [5.826, 1.951, 7.529], [5.863, 5.761, 7.47], [5.82, 7.676, 8.878], [1.278, 3.881, 8.76], [1.85, 7.675, 8.89], [5.756, 11.53, 8.894], [1.882, 11.533, 8.9], [6.424, 3.882, 8.809], [3.85, 6.377, 9.735], [3.811, 10.998, 10.308], [7.655, 10.904, 10.346], [7.664, 8.448, 10.341], [3.8, 8.594, 10.56], [2.424, 4.101, 10.805], [0.091, 4.09, 11.201], [5.393, 4.11, 10.918], [5.723, 1.362, 11.444], [1.874, 1.379, 11.461], [5.773, 6.765, 11.635], [1.84, 6.707, 11.633], [1.87, 9.726, 11.541], [5.729, 9.73, 11.541], [3.794, 11.414, 12.724], [7.641, 11.392, 12.746], [7.65, 8.231, 12.883], [3.806, 2.664, 12.807], [3.792, 8.237, 12.942], [3.818, 5.391, 12.908], [7.623, 2.596, 12.965], [7.628, 5.457, 13.071], [1.894, 1.16, 14.281], [5.686, 1.147, 14.294], [1.885, 6.913, 14.391], [5.7, 6.926, 14.404], [5.715, 9.824, 14.35], [1.898, 4.019, 14.412], [1.869, 9.827, 14.352], [5.684, 4.015, 14.437], [3.787, 8.406, 15.76], [3.786, 11.245, 15.699], [3.785, 2.567, 15.761], [3.788, 5.476, 15.777], [7.641, 8.404, 15.734], [7.639, 11.262, 15.692], [7.638, 2.576, 15.771], [7.638, 5.464, 15.808], [1.865, 6.935, 17.203], [1.858, 9.835, 17.174], [1.866, 1.144, 17.2], [1.869, 4.023, 17.195], [5.714, 6.935, 17.202], [5.72, 9.834, 17.17], [5.711, 1.145, 17.197], [5.709, 4.023, 17.2], [3.788, 5.483, 18.594], [3.789, 8.387, 18.591], [3.789, 11.25, 18.637], [3.789, 2.583, 18.622], [7.636, 5.485, 18.61], [7.634, 8.387, 18.612], [7.634, 11.252, 18.649], [7.635, 2.579, 18.626], [1.858, 4.038, 20.008], [1.867, 6.932, 20.007], [1.859, 9.811, 20.01], [1.869, 1.158, 20.086], [5.719, 4.039, 20.009], [5.71, 6.932, 20.007], [5.717, 9.811, 20.008], [5.708, 1.158, 20.086]]}}, {"contact_face": "(100)", "contact_strains_percent": [-3.3, -3.3], "area_angstrom2": 59.2, "formula": "Pt44Sc12Si64", "electron_barrier_eV": 0.54, "hole_barrier_eV": 0.58, "interface_energy_J_per_m2": -0.03, "k_mesh": [4, 4, 1], "largest_force_eV_per_angstrom": 0.099, "relaxation_settled": true, "thickest_mixed_layer_angstrom": 0.0, "contact_atoms": 56, "contact_atoms_over_3.6_angstrom_from_the_semiconductors": 32, "structure_from_the_learned_potential": {"lattice_angstrom": [[7.693, 0.0, 0.0], [0.0, 7.693, 0.0], [-3.856, -1.941, 35.811]], "species": ["Sc", "Sc", "Sc", "Sc", "Pt", "Pt", "Pt", "Pt", "Pt", "Pt", "Pt", "Pt", "Pt", "Pt", "Pt", "Pt", "Si", "Si", "Si", "Si", "Si", "Si", "Si", "Si", "Si", "Si", "Si", "Si", "Si", "Si", "Si", "Si", "Si", "Si", "Si", "Si", "Si", "Si", "Si", "Si", "Si", "Si", "Si", "Si", "Si", "Si", "Si", "Si", "Si", "Si", "Si", "Si", "Si", "Si", "Si", "Si", "Si", "Si", "Si", "Si", "Si", "Si", "Si", "Si", "Si", "Si", "Si", "Si", "Si", "Si", "Si", "Si", "Si", "Si", "Si", "Si", "Si", "Si", "Si", "Si", "Pt", "Pt", "Pt", "Pt", "Pt", "Pt", "Pt", "Pt", "Pt", "Pt", "Pt", "Pt", "Sc", "Sc", "Sc", "Sc", "Pt", "Pt", "Pt", "Pt", "Pt", "Pt", "Pt", "Pt", "Sc", "Sc", "Sc", "Sc", "Pt", "Pt", "Pt", "Pt", "Pt", "Pt", "Pt", "Pt", "Pt", "Pt", "Pt", "Pt"], "cartesian_positions_angstrom": [[5.774, 3.857, -13.761], [5.774, 0.01, -13.761], [1.928, 3.857, -13.76], [1.928, 0.01, -13.76], [3.849, 5.781, -13.805], [7.696, 5.781, -13.805], [7.696, 1.935, -13.805], [3.849, 1.935, -13.805], [5.773, 1.934, -11.675], [5.773, 5.78, -11.675], [1.926, 5.78, -11.673], [1.926, 1.934, -11.673], [3.85, 3.857, -11.638], [7.696, 3.857, -11.638], [7.696, 7.704, -11.638], [3.85, 7.704, -11.638], [7.696, 1.936, -10.212], [7.696, 5.783, -10.212], [3.85, 1.936, -10.212], [3.85, 5.783, -10.212], [1.928, 1.927, -8.839], [1.927, 5.773, -8.838], [5.774, 1.927, -8.838], [5.774, 5.774, -8.838], [1.926, 3.85, -7.488], [1.926, 7.697, -7.488], [5.772, 7.697, -7.488], [5.772, 3.85, -7.488], [3.849, 3.847, -6.124], [3.849, 0.0, -6.124], [0.003, 3.847, -6.125], [0.002, 0.0, -6.125], [3.846, 5.77, -4.76], [3.846, 1.923, -4.76], [0.0, 5.77, -4.76], [0.0, 1.923, -4.76], [5.77, 1.923, -3.4], [5.77, 5.77, -3.4], [1.923, 1.923, -3.4], [1.923, 5.77, -3.4], [5.77, 3.846, -2.04], [5.77, 7.693, -2.04], [1.923, 3.846, -2.04], [1.923, 7.693, -2.04], [0.0, 0.0, -0.68], [0.0, 3.846, -0.68], [3.846, 0.0, -0.68], [3.846, 3.846, -0.68], [0.0, 1.923, 0.68], [0.0, 5.77, 0.68], [3.846, 1.923, 0.68], [3.846, 5.77, 0.68], [1.923, 5.77, 2.04], [1.923, 1.923, 2.04], [5.77, 5.77, 2.04], [5.77, 1.923, 2.04], [1.923, 7.693, 3.4], [1.923, 3.846, 3.4], [5.77, 7.693, 3.4], [5.77, 3.846, 3.4], [3.846, 3.846, 4.76], [3.846, 0.0, 4.76], [0.0, 3.846, 4.76], [0.0, 0.0, 4.76], [3.845, 5.769, 6.124], [3.845, 1.922, 6.124], [7.691, 5.769, 6.124], [7.691, 1.922, 6.124], [5.768, 5.765, 7.486], [1.921, 5.766, 7.486], [1.921, 1.919, 7.486], [5.768, 1.919, 7.486], [5.766, 7.687, 8.836], [1.92, 3.841, 8.837], [5.766, 3.84, 8.836], [1.92, 7.687, 8.837], [3.842, 7.687, 10.211], [7.688, 7.687, 10.211], [3.842, 3.841, 10.211], [7.688, 3.841, 10.211], [3.84, 1.917, 11.638], [7.686, 5.763, 11.638], [3.84, 5.763, 11.638], [7.686, 1.917, 11.638], [1.918, 7.686, 11.67], [1.918, 3.84, 11.67], [5.764, 3.84, 11.67], [5.764, 7.686, 11.67], [3.84, -0.004, 13.806], [7.686, -0.004, 13.806], [7.686, 3.843, 13.806], [3.84, 3.843, 13.806], [1.918, 5.763, 13.758], [5.764, 5.763, 13.758], [5.764, 1.917, 13.758], [1.918, 1.917, 13.758], [1.919, 3.84, 15.839], [1.919, -0.006, 15.839], [5.765, 3.84, 15.839], [5.765, -0.006, 15.839], [3.841, 1.918, 15.849], [3.841, 5.764, 15.849], [7.688, 1.918, 15.849], [7.688, 5.764, 15.849], [1.918, 1.916, 17.904], [1.918, 5.762, 17.904], [5.765, 1.916, 17.904], [5.765, 5.762, 17.904], [3.841, 3.842, 17.905], [3.841, -0.005, 17.905], [7.688, 3.842, 17.905], [7.688, -0.005, 17.905], [1.919, 3.84, 19.97], [1.919, -0.007, 19.97], [5.766, 3.84, 19.97], [5.766, -0.007, 19.97], [3.842, 1.917, 19.961], [3.842, 5.763, 19.961], [7.688, 1.917, 19.961], [7.688, 5.763, 19.961]]}, "structure_relaxed_in_r2scan": {"lattice_angstrom": [[7.693, 0.0, 0.0], [0.0, 7.693, 0.0], [-3.854, -1.936, 35.763]], "species": ["Sc", "Sc", "Sc", "Sc", "Pt", "Pt", "Pt", "Pt", "Pt", "Pt", "Pt", "Pt", "Pt", "Pt", "Pt", "Pt", "Si", "Si", "Si", "Si", "Si", "Si", "Si", "Si", "Si", "Si", "Si", "Si", "Si", "Si", "Si", "Si", "Si", "Si", "Si", "Si", "Si", "Si", "Si", "Si", "Si", "Si", "Si", "Si", "Si", "Si", "Si", "Si", "Si", "Si", "Si", "Si", "Si", "Si", "Si", "Si", "Si", "Si", "Si", "Si", "Si", "Si", "Si", "Si", "Si", "Si", "Si", "Si", "Si", "Si", "Si", "Si", "Si", "Si", "Si", "Si", "Si", "Si", "Si", "Si", "Pt", "Pt", "Pt", "Pt", "Pt", "Pt", "Pt", "Pt", "Pt", "Pt", "Pt", "Pt", "Sc", "Sc", "Sc", "Sc", "Pt", "Pt", "Pt", "Pt", "Pt", "Pt", "Pt", "Pt", "Sc", "Sc", "Sc", "Sc", "Pt", "Pt", "Pt", "Pt", "Pt", "Pt", "Pt", "Pt", "Pt", "Pt", "Pt", "Pt"], "cartesian_positions_angstrom": [[5.774, 3.852, -13.724], [5.774, 0.006, -13.724], [1.927, 3.852, -13.724], [1.927, 0.006, -13.724], [3.85, 5.776, -13.77], [7.697, 5.776, -13.77], [7.697, 1.929, -13.77], [3.85, 1.929, -13.77], [5.774, 1.928, -11.621], [5.774, 5.775, -11.621], [1.927, 5.775, -11.621], [1.927, 1.928, -11.621], [3.85, 3.852, -11.647], [7.697, 3.852, -11.647], [7.697, 7.698, -11.647], [3.85, 7.698, -11.647], [7.697, 1.929, -10.212], [7.697, 5.775, -10.212], [3.85, 1.929, -10.212], [3.85, 5.775, -10.212], [1.927, 1.925, -8.845], [1.926, 5.772, -8.845], [5.773, 1.925, -8.846], [5.773, 5.772, -8.846], [1.926, 3.848, -7.498], [1.926, 7.695, -7.498], [5.772, 7.694, -7.499], [5.772, 3.848, -7.499], [3.849, 3.847, -6.134], [3.849, 0.0, -6.134], [0.002, 3.847, -6.134], [0.002, 0.0, -6.134], [3.846, 5.77, -4.76], [3.846, 1.923, -4.76], [0.0, 5.77, -4.76], [0.0, 1.923, -4.76], [5.77, 1.923, -3.4], [5.77, 5.77, -3.4], [1.923, 1.923, -3.4], [1.923, 5.77, -3.4], [5.77, 3.846, -2.04], [5.77, 7.693, -2.04], [1.923, 3.846, -2.04], [1.923, 7.693, -2.04], [0.0, 0.0, -0.68], [0.0, 3.846, -0.68], [3.846, 0.0, -0.68], [3.846, 3.846, -0.68], [0.0, 1.923, 0.68], [0.0, 5.77, 0.68], [3.846, 1.923, 0.68], [3.846, 5.77, 0.68], [1.923, 5.77, 2.04], [1.923, 1.923, 2.04], [5.77, 5.77, 2.04], [5.77, 1.923, 2.04], [1.923, 7.693, 3.4], [1.923, 3.846, 3.4], [5.77, 7.693, 3.4], [5.77, 3.846, 3.4], [3.846, 3.846, 4.76], [3.846, 0.0, 4.76], [0.0, 3.846, 4.76], [0.0, 0.0, 4.76], [3.845, 5.769, 6.136], [3.845, 1.922, 6.136], [7.692, 5.769, 6.136], [7.692, 1.922, 6.136], [5.769, 5.766, 7.502], [1.922, 5.766, 7.502], [1.922, 1.92, 7.502], [5.769, 1.92, 7.502], [5.768, 7.688, 8.849], [1.922, 3.842, 8.849], [5.768, 3.842, 8.849], [1.922, 7.688, 8.849], [3.844, 7.688, 10.218], [7.691, 7.688, 10.218], [3.844, 3.842, 10.218], [7.691, 3.842, 10.218], [3.843, 1.918, 11.654], [7.69, 5.765, 11.654], [3.843, 5.765, 11.654], [7.69, 1.918, 11.654], [1.92, 7.688, 11.63], [1.92, 3.841, 11.63], [5.767, 3.841, 11.629], [5.767, 7.688, 11.629], [3.843, -0.005, 13.779], [7.689, -0.005, 13.779], [7.689, 3.841, 13.779], [3.843, 3.841, 13.779], [1.92, 5.764, 13.733], [5.766, 5.764, 13.733], [5.766, 1.918, 13.733], [1.92, 1.918, 13.733], [1.919, 3.841, 15.818], [1.919, -0.006, 15.818], [5.766, 3.841, 15.818], [5.766, -0.006, 15.818], [3.843, 1.917, 15.837], [3.843, 5.764, 15.837], [7.689, 1.917, 15.837], [7.689, 5.764, 15.837], [1.919, 1.917, 17.888], [1.919, 5.764, 17.888], [5.766, 1.917, 17.888], [5.766, 5.764, 17.888], [3.843, 3.84, 17.887], [3.843, -0.006, 17.887], [7.689, 3.84, 17.887], [7.689, -0.006, 17.887], [1.92, 3.84, 19.956], [1.92, -0.006, 19.956], [5.766, 3.84, 19.956], [5.766, -0.006, 19.956], [3.843, 1.917, 19.938], [3.843, 5.763, 19.938], [7.689, 1.917, 19.938], [7.689, 5.763, 19.938]]}}, {"contact_face": "(110)", "contact_strains_percent": [2.6, -3.3], "area_angstrom2": 88.8, "formula": "Pt54Sc17Si103", "electron_barrier_eV": 0.61, "hole_barrier_eV": 0.51, "interface_energy_J_per_m2": 0.24, "rough_electron_barriers_at_the_semiconductors_upper_and_lower_faces_from_the_field_in_its_middle_eV": [0.42, 0.81], "k_mesh": [6, 2, 1], "largest_force_eV_per_angstrom": 0.104, "relaxation_settled": true, "thickest_mixed_layer_angstrom": 3.6, "contact_atoms": 71, "contact_atoms_over_3.6_angstrom_from_the_semiconductors": 31, "structure_from_the_learned_potential": {"lattice_angstrom": [[3.846, 3.846, 0.0], [-11.539, 11.539, 0.0], [3.057, -6.289, 35.883]], "species": ["Pt", "Pt", "Pt", "Pt", "Pt", "Pt", "Pt", "Pt", "Sc", "Sc", "Sc", "Sc", "Pt", "Pt", "Si", "Pt", "Pt", "Si", "Si", "Pt", "Si", "Pt", "Si", "Pt", "Si", "Pt", "Si", "Pt", "Si", "Pt", "Si", "Si", "Si", "Si", "Si", "Si", "Si", "Si", "Si", "Si", "Si", "Si", "Si", "Si", "Si", "Si", "Si", "Si", "Si", "Si", "Si", "Si", "Si", "Si", "Si", "Si", "Si", "Si", "Si", "Si", "Si", "Si", "Si", "Si", "Si", "Si", "Si", "Si", "Si", "Si", "Si", "Si", "Si", "Si", "Si", "Si", "Si", "Si", "Si", "Si", "Si", "Si", "Si", "Si", "Si", "Si", "Si", "Si", "Si", "Si", "Si", "Si", "Si", "Si", "Si", "Si", "Si", "Si", "Si", "Si", "Si", "Si", "Si", "Si", "Si", "Si", "Si", "Si", "Si", "Si", "Si", "Si", "Si", "Si", "Si", "Si", "Si", "Si", "Si", "Si", "Si", "Si", "Pt", "Sc", "Si", "Pt", "Si", "Pt", "Pt", "Pt", "Pt", "Pt", "Pt", "Si", "Pt", "Pt", "Sc", "Sc", "Sc", "Pt", "Sc", "Pt", "Pt", "Pt", "Pt", "Pt", "Pt", "Pt", "Pt", "Pt", "Sc", "Sc", "Sc", "Sc", "Pt", "Pt", "Pt", "Pt", "Pt", "Pt", "Pt", "Pt", "Pt", "Pt", "Pt", "Pt", "Sc", "Sc", "Sc", "Sc", "Pt", "Pt", "Pt", "Pt"], "cartesian_positions_angstrom": [[-9.983, 11.406, -15.774], [-8.06, 13.312, -15.75], [-1.229, 2.774, -15.703], [-5.162, 10.41, -15.675], [-7.022, 8.544, -15.635], [0.689, 4.678, -15.668], [-2.238, 7.506, -15.554], [-4.163, 5.638, -15.509], [1.11, 2.133, -14.361], [-4.701, 8.044, -14.249], [-7.584, 11.047, -14.318], [-1.619, 5.056, -14.19], [3.05, 3.996, -14.189], [0.216, 7.0, -14.106], [-4.845, 12.069, -14.09], [-2.788, 10.001, -13.917], [-6.383, 13.691, -13.571], [-1.543, 2.23, -13.392], [-1.851, 7.891, -13.224], [-3.939, 5.562, -12.615], [-4.236, 10.925, -12.144], [-8.569, 12.678, -12.146], [1.964, 3.488, -12.07], [-0.373, 3.621, -11.719], [-2.863, 3.606, -11.69], [-3.6, 8.197, -11.626], [-8.975, 10.434, -11.629], [-11.183, 11.642, -11.498], [-5.724, 9.21, -11.431], [-7.742, 8.802, -10.39], [0.077, 5.624, -10.381], [-3.789, 6.199, -10.331], [-7.778, 13.632, -10.122], [-0.021, 1.886, -10.061], [-3.836, 10.082, -9.882], [-1.862, 5.842, -8.993], [-5.74, 13.329, -8.957], [-5.633, 5.838, -8.849], [-5.929, 9.589, -8.829], [1.857, 5.725, -8.815], [1.891, 1.961, -8.726], [-1.936, 3.894, -7.572], [-1.862, 7.712, -7.541], [-9.601, 11.459, -7.544], [-5.854, 11.515, -7.472], [-5.716, 7.71, -7.438], [1.912, 3.868, -7.387], [-7.709, 7.68, -6.145], [-7.738, 11.532, -6.102], [-3.817, 3.86, -6.142], [-3.783, 7.705, -6.123], [-11.506, 11.53, -6.122], [-0.049, 3.852, -6.12], [-7.693, 9.616, -4.76], [-7.693, 13.462, -4.76], [-3.846, 5.77, -4.76], [-3.846, 9.616, -4.76], [0.0, 1.923, -4.76], [0.0, 5.77, -4.76], [-5.77, 5.77, -3.4], [-5.77, 9.616, -3.4], [-1.923, 1.923, -3.4], [-1.923, 5.77, -3.4], [-9.616, 9.616, -3.4], [-9.616, 13.462, -3.4], [-5.77, 7.693, -2.04], [-5.77, 11.539, -2.04], [-1.923, 3.846, -2.04], [-1.923, 7.693, -2.04], [-9.616, 11.539, -2.04], [1.923, 3.846, -2.04], [-3.846, 3.846, -0.68], [-3.846, 7.693, -0.68], [-11.539, 11.539, -0.68], [0.0, 3.846, -0.68], [-7.693, 7.693, -0.68], [-7.693, 11.539, -0.68], [-3.846, 5.77, 0.68], [-3.846, 9.616, 0.68], [0.0, 1.923, 0.68], [0.0, 5.77, 0.68], [-7.693, 9.616, 0.68], [-7.693, 13.462, 0.68], [-1.923, 1.923, 2.04], [-1.923, 5.77, 2.04], [-9.616, 9.616, 2.04], [-9.616, 13.462, 2.04], [-5.77, 5.77, 2.04], [-5.77, 9.616, 2.04], [-1.923, 3.846, 3.4], [-1.923, 7.693, 3.4], [-9.616, 11.539, 3.4], [1.923, 3.846, 3.4], [-5.77, 7.693, 3.4], [-5.77, 11.539, 3.4], [-11.539, 11.539, 4.76], [0.0, 3.846, 4.76], [-7.693, 7.693, 4.76], [-7.693, 11.539, 4.76], [-3.846, 3.846, 4.76], [-3.846, 7.693, 4.76], [-0.062, 1.93, 6.105], [0.053, 5.746, 6.16], [-7.699, 9.631, 6.111], [-7.664, 13.441, 6.116], [-3.835, 5.786, 6.119], [-3.906, 9.621, 6.142], [-9.663, 13.317, 7.356], [-5.791, 5.824, 7.432], [-1.886, 5.781, 7.473], [-5.736, 13.424, 7.503], [-5.844, 9.676, 7.555], [1.951, 5.73, 7.614], [2.156, 3.543, 8.811], [-1.841, 7.743, 8.756], [-5.93, 7.718, 8.84], [-9.743, 11.484, 8.854], [-1.864, 3.954, 8.942], [-5.851, 11.588, 8.95], [-3.853, 7.841, 9.866], [-7.916, 12.098, 10.192], [0.09, 4.045, 10.225], [-7.606, 14.627, 10.375], [-1.442, 1.68, 10.541], [-3.652, 11.118, 10.596], [1.332, 2.012, 10.786], [-4.497, 4.448, 10.739], [-5.735, 11.996, 11.313], [-2.218, 4.113, 11.379], [-7.799, 10.169, 11.616], [-4.821, 6.775, 11.64], [-0.121, 5.922, 11.678], [-3.118, 9.036, 11.681], [0.246, 0.637, 12.446], [-10.152, 10.282, 13.027], [-7.293, 7.652, 12.982], [-5.444, 9.565, 12.991], [0.389, 3.578, 13.125], [-8.328, 12.387, 13.102], [-4.51, 4.463, 13.136], [-2.577, 6.447, 13.137], [-1.656, 1.771, 13.211], [2.789, 3.203, 14.554], [-2.08, 4.122, 14.523], [-4.97, 7.015, 14.485], [-3.041, 8.924, 14.498], [-5.868, 11.834, 14.478], [-7.807, 9.937, 14.503], [-0.162, 6.011, 14.585], [0.881, 1.294, 14.631], [-10.193, 10.383, 15.967], [-1.582, 1.734, 16.066], [-4.484, 4.598, 15.965], [-7.348, 7.506, 15.908], [-8.278, 12.338, 15.933], [0.366, 3.65, 15.991], [-2.567, 6.512, 15.961], [-5.42, 9.434, 15.876], [-5.916, 11.846, 17.344], [2.774, 3.166, 17.459], [-0.139, 6.037, 17.415], [-3.037, 8.947, 17.319], [-7.833, 9.925, 17.335], [0.85, 1.248, 17.453], [-2.052, 4.119, 17.388], [-4.964, 7.022, 17.326], [-8.298, 12.317, 18.776], [0.372, 3.641, 18.852], [-2.569, 6.537, 18.771], [-5.442, 9.433, 18.687], [-10.215, 10.403, 18.853], [-1.545, 1.71, 18.862], [-4.488, 4.611, 18.794], [-7.374, 7.535, 18.732]]}, "structure_relaxed_in_r2scan": {"lattice_angstrom": [[3.846, 3.846, 0.0], [-11.539, 11.539, 0.0], [3.113, -6.285, 35.858]], "species": ["Pt", "Pt", "Pt", "Pt", "Pt", "Pt", "Pt", "Pt", "Sc", "Sc", "Sc", "Sc", "Pt", "Pt", "Si", "Pt", "Pt", "Si", "Si", "Pt", "Si", "Pt", "Si", "Pt", "Si", "Pt", "Si", "Pt", "Si", "Pt", "Si", "Si", "Si", "Si", "Si", "Si", "Si", "Si", "Si", "Si", "Si", "Si", "Si", "Si", "Si", "Si", "Si", "Si", "Si", "Si", "Si", "Si", "Si", "Si", "Si", "Si", "Si", "Si", "Si", "Si", "Si", "Si", "Si", "Si", "Si", "Si", "Si", "Si", "Si", "Si", "Si", "Si", "Si", "Si", "Si", "Si", "Si", "Si", "Si", "Si", "Si", "Si", "Si", "Si", "Si", "Si", "Si", "Si", "Si", "Si", "Si", "Si", "Si", "Si", "Si", "Si", "Si", "Si", "Si", "Si", "Si", "Si", "Si", "Si", "Si", "Si", "Si", "Si", "Si", "Si", "Si", "Si", "Si", "Si", "Si", "Si", "Si", "Si", "Si", "Si", "Si", "Si", "Pt", "Sc", "Si", "Pt", "Si", "Pt", "Pt", "Pt", "Pt", "Pt", "Pt", "Si", "Pt", "Pt", "Sc", "Sc", "Sc", "Pt", "Sc", "Pt", "Pt", "Pt", "Pt", "Pt", "Pt", "Pt", "Pt", "Pt", "Sc", "Sc", "Sc", "Sc", "Pt", "Pt", "Pt", "Pt", "Pt", "Pt", "Pt", "Pt", "Pt", "Pt", "Pt", "Pt", "Sc", "Sc", "Sc", "Sc", "Pt", "Pt", "Pt", "Pt"], "cartesian_positions_angstrom": [[-10.024, 11.392, -15.748], [-8.101, 13.304, -15.744], [-1.282, 2.728, -15.714], [-5.214, 10.391, -15.664], [-7.084, 8.509, -15.596], [0.63, 4.643, -15.674], [-2.257, 7.5, -15.566], [-4.195, 5.637, -15.505], [1.09, 2.157, -14.349], [-4.727, 8.022, -14.241], [-7.679, 11.03, -14.342], [-1.678, 5.058, -14.234], [3.029, 4.025, -14.183], [0.19, 6.96, -14.116], [-4.918, 12.001, -14.03], [-2.817, 9.986, -13.918], [-6.444, 13.671, -13.557], [-1.566, 2.252, -13.389], [-1.85, 7.894, -13.251], [-3.942, 5.545, -12.624], [-4.128, 10.951, -12.094], [-8.581, 12.614, -12.113], [1.99, 3.443, -12.082], [-0.333, 3.572, -11.725], [-2.87, 3.597, -11.683], [-3.586, 8.18, -11.632], [-9.048, 10.373, -11.626], [-11.193, 11.672, -11.481], [-5.665, 9.305, -11.356], [-7.704, 8.867, -10.389], [0.066, 5.593, -10.354], [-3.772, 6.194, -10.336], [-7.778, 13.654, -10.114], [-0.025, 1.897, -10.022], [-3.804, 10.091, -9.856], [-1.859, 5.838, -8.984], [-5.736, 13.333, -8.957], [-5.6, 5.831, -8.846], [-5.895, 9.581, -8.81], [1.845, 5.726, -8.797], [1.889, 1.974, -8.714], [-1.942, 3.895, -7.561], [-1.864, 7.708, -7.538], [-9.597, 11.456, -7.548], [-5.829, 11.514, -7.476], [-5.694, 7.7, -7.433], [1.922, 3.873, -7.366], [-7.695, 7.684, -6.145], [-7.726, 11.535, -6.111], [-3.822, 3.86, -6.137], [-3.774, 7.704, -6.116], [-11.496, 11.532, -6.116], [-0.051, 3.852, -6.116], [-7.693, 9.616, -4.76], [-7.693, 13.462, -4.76], [-3.846, 5.77, -4.76], [-3.846, 9.616, -4.76], [0.0, 1.923, -4.76], [0.0, 5.77, -4.76], [-5.77, 5.77, -3.4], [-5.77, 9.616, -3.4], [-1.923, 1.923, -3.4], [-1.923, 5.77, -3.4], [-9.616, 9.616, -3.4], [-9.616, 13.462, -3.4], [-5.77, 7.693, -2.04], [-5.77, 11.539, -2.04], [-1.923, 3.846, -2.04], [-1.923, 7.693, -2.04], [-9.616, 11.539, -2.04], [1.923, 3.846, -2.04], [-3.846, 3.846, -0.68], [-3.846, 7.693, -0.68], [-11.539, 11.539, -0.68], [0.0, 3.846, -0.68], [-7.693, 7.693, -0.68], [-7.693, 11.539, -0.68], [-3.846, 5.77, 0.68], [-3.846, 9.616, 0.68], [0.0, 1.923, 0.68], [0.0, 5.77, 0.68], [-7.693, 9.616, 0.68], [-7.693, 13.462, 0.68], [-1.923, 1.923, 2.04], [-1.923, 5.77, 2.04], [-9.616, 9.616, 2.04], [-9.616, 13.462, 2.04], [-5.77, 5.77, 2.04], [-5.77, 9.616, 2.04], [-1.923, 3.846, 3.4], [-1.923, 7.693, 3.4], [-9.616, 11.539, 3.4], [1.923, 3.846, 3.4], [-5.77, 7.693, 3.4], [-5.77, 11.539, 3.4], [-11.539, 11.539, 4.76], [0.0, 3.846, 4.76], [-7.693, 7.693, 4.76], [-7.693, 11.539, 4.76], [-3.846, 3.846, 4.76], [-3.846, 7.693, 4.76], [-0.049, 1.938, 6.098], [0.055, 5.747, 6.144], [-7.716, 9.634, 6.114], [-7.669, 13.45, 6.112], [-3.842, 5.782, 6.12], [-3.912, 9.623, 6.146], [-9.658, 13.355, 7.371], [-5.797, 5.818, 7.438], [-1.88, 5.763, 7.453], [-5.76, 13.463, 7.514], [-5.86, 9.701, 7.558], [1.96, 5.752, 7.581], [2.152, 3.622, 8.791], [-1.858, 7.718, 8.739], [-5.938, 7.727, 8.824], [-9.769, 11.532, 8.863], [-1.81, 3.955, 8.941], [-5.93, 11.63, 8.962], [-3.856, 7.824, 9.87], [-7.946, 12.052, 10.279], [0.146, 4.044, 10.214], [-7.635, 14.648, 10.34], [-1.419, 1.741, 10.534], [-3.538, 11.185, 10.694], [1.375, 1.962, 10.763], [-4.608, 4.36, 10.788], [-5.71, 11.895, 11.323], [-2.272, 4.188, 11.338], [-7.793, 10.085, 11.622], [-4.785, 6.762, 11.665], [-0.094, 5.906, 11.684], [-3.089, 9.02, 11.683], [0.256, 0.616, 12.434], [-10.164, 10.235, 12.95], [-7.305, 7.58, 13.073], [-5.44, 9.482, 13.023], [0.4, 3.563, 13.122], [-8.33, 12.335, 13.138], [-4.46, 4.487, 13.19], [-2.534, 6.472, 13.185], [-1.642, 1.744, 13.196], [2.796, 3.176, 14.537], [-2.04, 4.103, 14.514], [-4.95, 7.002, 14.496], [-3.031, 8.92, 14.493], [-5.884, 11.81, 14.462], [-7.821, 9.912, 14.496], [-0.122, 5.991, 14.575], [0.872, 1.266, 14.624], [-10.202, 10.362, 15.95], [-1.573, 1.721, 16.064], [-4.462, 4.575, 15.97], [-7.348, 7.501, 15.936], [-8.288, 12.32, 15.922], [0.378, 3.636, 15.971], [-2.541, 6.496, 15.962], [-5.416, 9.423, 15.874], [-5.917, 11.83, 17.327], [2.766, 3.157, 17.443], [-0.132, 6.027, 17.416], [-3.017, 8.922, 17.318], [-7.838, 9.917, 17.324], [0.847, 1.234, 17.435], [-2.036, 4.104, 17.379], [-4.942, 7.003, 17.317], [-8.298, 12.309, 18.769], [0.379, 3.633, 18.832], [-2.561, 6.522, 18.773], [-5.436, 9.42, 18.677], [-10.222, 10.381, 18.826], [-1.545, 1.709, 18.856], [-4.478, 4.585, 18.785], [-7.356, 7.512, 18.722]]}}], "notes_on_the_results": {"notes": ["in 3 of its 4 cells the two crystals have mixed, so the interface isn't abrupt: the barrier there is that of the mixed layer found, and not of the contact's own crystal and face, and the interface energy includes the heat of that reaction, as far as this thin cell and short search let it go", "the search could add or remove atoms at the chemical potentials given, as if from a reservoir, and the interface energy includes what that gained; had the two crystals been their only source, with pure elements left over, the same cells would give 0.32 J/m², or less if those elements reacted in turn"]}, "run_times": ["structure search with the learned potential PET-MAD, 4 runs (120 to 184 atoms): 501 to 972 s each on 16 vCPUs (AMD EPYC, Intel Xeon).", "r²SCAN relaxation in our DFT code, 4 runs (120 to 184 atoms): 103 to 297 s each on 16 vCPUs (AMD EPYC, Intel Xeon).", "r²SCAN single point in our DFT code (160 atoms): 924 s on 16 vCPUs (AMD EPYC).", "r²SCAN single point in our DFT code, 3 runs (120 to 184 atoms): 100 to 208 s each on 16 vCPUs (AMD EPYC)."]}